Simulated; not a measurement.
{"formula": "CrMnAlB2", "space_group": "Amm2", "property": "magnetic moments under pressure", "method": {"name": "r²SCAN, from cells of slightly less and more volume with the shape and atoms relaxed, at 0 K", "program": "dft", "known_error": "In our tests of r²SCAN on three strongly magnetic metals, the net moment's fall with pressure was within 12% of the measured one in two of them, but three times too small in YFe₂, and in 29 crystals whose d ln m/d ln V was 1 or more, another meta-GGA found no magnetic order in half, and typically differed by a factor of two in the rest."}, "notes": ["The remaining notes are on the crystal's structure and ground state.", "r²SCAN puts the magnetic metals Cr, Fe and Co too low in energy beside many of their compounds, so one that has been made can seem unstable, most of all where that element is among its competing phases.", "r²SCAN can give a metal moments that are too large, or that the real one lacks, and can choose the wrong order."], "caution": "The crystal's structure or ground state is in some doubt; see the notes after the results.", "values": {"log_moment_slope_with_log_volume": 3.48, "hydrostatic_bulk_modulus_GPa": 173}, "structure": {"cell": {"a": 2.948, "b": 2.906, "c": 10.958}, "sites": [["Cr", "2a", 0, 0, 0], ["Mn", "2a", 0, 0, 0.2963], ["Al", "2b", 0.5, 0, 0.6484], ["B", "2b", 0.5, 0, 0.444], ["B", "2b", 0.5, 0, 0.855]], "relaxed_in": "r²SCAN", "starting_structure": "a calculated one from the Open Quantum Materials Database"}, "ground_state": {"method": "r²SCAN", "program": "dft", "energy_above_hull_meV_per_atom": 7, "magnetic_order": "antiferromagnetic"}, "notes_on_the_results": {"notes": ["With 2% less and more volume (steps of 0.02 in ln V), and the shape and atoms relaxed, in the same magnetic order, the pressure changes by +3.61 and −3.33 GPa, which is a bulk modulus of 173 GPa. Each 1% of volume changes a by 0.33%, b by 0.30% and c by 0.37%.", "The integral of the spin density's size, which is 0.62 μB per atom, changes by −7.23% when squeezed and by +6.68% when stretched, so d ln m/d ln V is 3.48.", "The remaining notes are on the crystal's structure and ground state.", "In its magnetic order, a distortion strains the crystal by up to 0.2% and shifts atoms by up to 0.01 Å, which is averaged out in the structure that is given."]}, "run_times": {"this_property": ["r²SCAN relaxation in a fixed cell, 9 runs (10 atoms, 980 k-points, spin-polarised): from 23 s (2 steps) to 46 s (4 steps) on 16 vCPUs, summing to 5.0 min."]}}